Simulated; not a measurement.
{"formula": "PbBi2Te4", "space_group": "R-3m", "property": "Seebeck coefficient against doping and temperature", "of": {"carriers": "holes"}, "method": {"name": "Boltzmann equation at a constant relaxation time, on r²SCAN's bands with spin–orbit coupling and without rVV10", "program": "The DFT code and BoltzTraP2 26.3.1", "known_error": "In our tests on six undoped semimetals at 300 K, it had the wrong sign in four, and missed the measured coefficients by 9 to 177 μV/K. In later tests with the DFT code on ScAs and WSi₂, whose bands overlap by over 1 eV, it had the right signs, and missed their small coefficients by up to 7 μV/K. In our tests on 18 doped crystals with gaps under 1 eV in r²SCAN, it missed 76 measured coefficients by 24 μV/K in the median, and nine in ten by under 100. Our checks add no k-points between the lines that a note describes, so a value can occasionally be off by several times what they show, above all where many bands cross near an edge, as in a supercell."}, "notes": ["Each mass is that of one parabolic band with as many holes and the same conductivity or Seebeck coefficient. Those are of the holes alone, and count the undoped crystal's own among them.", "The values without an axis are for grains of all orientations side by side.", "While one sign of carrier conducts, the coefficient depends on how the relaxation time changes with energy, and not on its length. The second set of values has scattering in proportion to the density of states, which in doped crystals missed measurements by more, nearly always falling short, and sometimes had the wrong sign.", "Doping only moves the Fermi level in the static crystal's bands, which is crude at 10²¹ per cm³. Phonon drag and polarons are left out, and whether the crystal can be so doped or so heated isn't calculated.", "The remaining notes are on the crystal's structure and ground state.", "The ground state's two gaps alone don't show whether spin–orbit coupling has inverted the bands.", "Without spin–orbit coupling, the gap in r²SCAN+rVV10 of a compound of Pb, Bi or Po can be far wider than the real one, as it is in PbTe and Bi₂Te₃.", "With spin–orbit coupling a gap in r²SCAN+rVV10 is usually too narrow, unless the bands are inverted, so it needn't be nearer the real one than the gap without."], "caution": "Some of these results are doubtful; see the notes after them.", "structure": {"cell": {"a": 4.445, "c": 42.489}, "sites": [["Pb", "3a", 0, 0, 0], ["Bi", "6c", 0, 0, 0.4267], ["Te", "6c", 0, 0, 0.1329], ["Te", "6c", 0, 0, 0.2876]], "relaxed_in": "r²SCAN+rVV10", "starting_structure": "a calculated one from the Materials Project"}, "values": {"net_doping_per_cm3": [1e+18, 1e+19, 1e+20, 1e+21], "seebeck_coefficient_microvolt_per_K": {"300 K": [108, 268, 124, 36], "600 K": [60, 132, 192, 81], "900 K": [50, 75, 194, 127]}, "seebeck_coefficient_with_scattering_by_density_of_states_microvolt_per_K": {"300 K": [-89, 137, 55, -13], "600 K": [-91, -65, 75, 4], "900 K": [-72, -69, -4, 24]}, "seebeck_coefficient_by_axis_microvolt_per_K": {"a": {"300 K": [79, 264, 122, 30], "600 K": [34, 107, 185, 72], "900 K": [25, 48, 175, 116]}, "c": {"300 K": [350, 290, 130, 55], "600 K": [296, 310, 223, 107], "900 K": [239, 257, 276, 159]}}, "conductivity_over_relaxation_time_1e18_per_ohm_m_s": {"300 K": [0.42, 1.3, 12, 58], "600 K": [2.5, 2.7, 9.5, 55], "900 K": [5.7, 5.8, 9.3, 52]}, "conductivity_over_relaxation_time_by_axis_1e18_per_ohm_m_s": {"a": {"300 K": [0.56, 1.6, 15, 66], "600 K": [3.4, 3.6, 12, 63], "900 K": [7.6, 7.6, 11, 58]}, "c": {"300 K": [0.13, 0.61, 5.8, 42], "600 K": [0.76, 1.0, 5.1, 41], "900 K": [2.0, 2.2, 5.2, 39]}}, "undoped_seebeck_coefficient_microvolt_per_K": {"300 K": 11, "600 K": 51, "900 K": 47}, "undoped_seebeck_coefficient_with_scattering_by_density_of_states_microvolt_per_K": {"300 K": -135, "600 K": -92, "900 K": -72}, "undoped_seebeck_coefficient_by_axis_microvolt_per_K": {"a": {"300 K": -17, "600 K": 26, "900 K": 22}, "c": {"300 K": 321, "600 K": 292, "900 K": 237}}, "undoped_conductivity_over_relaxation_time_1e18_per_ohm_m_s": {"300 K": 0.41, "600 K": 2.5, "900 K": 5.7}, "undoped_conductivity_over_relaxation_time_by_axis_1e18_per_ohm_m_s": {"a": {"300 K": 0.57, "600 K": 3.4, "900 K": 7.6}, "c": {"300 K": 0.1, "600 K": 0.73, "900 K": 2.0}}, "undoped_carriers_of_each_sign_per_cm3": {"300 K": 1.5e+18, "600 K": 1.2e+19, "900 K": 3.4e+19}, "fermi_level_below_the_valence_band_top_eV": {"300 K": [-0.05, 0.0, 0.09, 0.28], "600 K": [-0.08, -0.06, 0.05, 0.26], "900 K": [-0.11, -0.1, -0.01, 0.22]}, "conductivity_mass_in_electron_masses": {"300 K": [0.23, 0.23, 0.24, 0.48], "600 K": [0.28, 0.28, 0.3, 0.51], "900 K": [0.37, 0.37, 0.39, 0.54]}, "seebeck_mass_in_electron_masses": {"300 K": [0.91, 0.93, 1.0, 1.2], "600 K": [1.0, 1.0, 1.1, 1.4], "900 K": [1.2, 1.2, 1.2, 1.6]}, "highest_power_factor_over_relaxation_time_1e10_W_per_m_K2_s": {"300 K": 18, "600 K": 39, "900 K": 83}, "doping_at_that_power_factor_per_cm3": {"300 K": 8e+19, "600 K": 2e+20, "900 K": 1e+21}, "seebeck_coefficient_at_that_power_factor_microvolt_per_K": {"300 K": 138, "600 K": 147, "900 K": 127}, "gap_of_these_bands_eV": 0.09}, "ground_state": {"method": "r²SCAN+rVV10", "program": "dft", "energy_above_hull_meV_per_atom": 0, "magnetic_order": "none"}, "notes_on_the_results": {"notes": ["The undoped crystal's own electrons and holes change the coefficient by 10 μV/K or more up to 10¹⁹ per cm³ at 300 K, up to 10²⁰ at 600 K and up to 10²⁰ at 900 K, and the second set's often at heavier doping and lower temperature too. Those values hang on the gap, and on giving electrons and holes the same relaxation time. r²SCAN usually makes a gap too narrow. HSE06 gives these bands a gap of 0.11 eV.", "The bands have a gap of 0.09 eV, against a gap of 0.81 eV without spin–orbit coupling. A narrow gap or an overlap can change much with the method, and these results with it.", "The sums count the calculated bands' states within 1.2 eV of the band edges, with BoltzTraP2's limit on the Fermi function's argument (fd._FD_XMAX) set to 60. For the second set, our script finds the mean squared velocity at each energy in bins of 0.005 meV, on up to eight randomly shifted k-meshes.", "BoltzTraP2 interpolated the bands from 2,597 k-points that symmetry leaves distinct, and misses further points near the edges by about 1 meV. The crystal's lattice planes lie up to 14.2 Å apart, so each k-point near a band edge was put on a line of 16 across the zone, at right angles to those planes. As a check, the sums were repeated with lines of half as many, and with a Fourier series that is smoother from one line to the next, and on a coarser mesh of the interpolated bands, each time with other random shifts. That changes the given tables of Seebeck coefficients and conductivities by 3% or less, with a coefficient's size taken as at least 86 μV/K and at most 500.", "The undoped values hang on the gap, and the coefficient above all on the assumption that electrons and holes have the same relaxation time. At 300, 600 and 900 K the two sets disagree even in its sign, so the bands alone don't settle it.", "The highest power factor is sought among the dopings of 10¹⁷ to 10²¹ per cm³ that give the coefficient the carriers' own sign, and leave the Fermi level within 0.5 eV of the gap. At 900 K it is still rising at one of those limits.", "The remaining notes are on the crystal's structure and ground state.", "Learned potentials relaxed some other structures of this formula and put them higher, and DFT didn't calculate them, so one may still be lower."]}, "run_times": {"this_property": ["r²SCAN single point, 2 runs (7 atoms): 3 s (49 k-points) and 7 s (169 k-points) on 4 vCPUs.", "r²SCAN single point with band energies, 4 runs (7 atoms, 49 k-points): from 5 s to 10 s (both of those: bands at 12 k-points) on 4 vCPUs, summing to 29 s.", "r²SCAN+SOC single point with band energies, 4 runs (7 atoms, 49 k-points): from 9 s (bands at 21 k-points) to 36 s (bands at 189 k-points) on 16 vCPUs (AMD EPYC), summing to 87 s.", "r²SCAN+SOC single point with band energies, 9 runs (7 atoms, 49 k-points): from 41 s to 2.3 min (both of those: bands at 248 k-points) on 16 vCPUs (Intel Xeon), summing to 15 min.", "BoltzTraP2, band interpolation and Boltzmann transport, 4 runs (7 atoms, 8 bands): from 32 s (1,305 irreducible k-points) to 91 s (2,597 irreducible k-points) on 4 vCPUs (AMD EPYC), summing to 4.3 min.", "Together these used 4.7 vCPU-hours."]}}